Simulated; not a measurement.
{"material": "amorphous Hf₅₈La₂₈Si₈Ba₆ oxynitride with 14% N", "nominal_atomic_percent": {"Ba": 2.24, "Hf": 21.62, "La": 10.44, "N": 8.78, "O": 53.94, "Si": 2.98}, "how_its_cells_were_made": "The learned potential PET-MAD-S 1.6 cooled 6 melts of about 101 atoms (starting temperature 4400 to 4500 K) at 97 to 99 K/ps, with its pressure corrected to DFT's, to 45% of their starting temperature, and then to 300 K in a few ps. VASP, in r²SCAN+rVV10 without spin, then relaxed each glass's atoms and volume at 0 K. Springs kept the hot anions from pairing. So fast a quench leaves more disorder than a real glass has, and the composition may really crystallise or unmix.", "cell": "Number 5 of 6. One cell's values scatter about the glass's.", "atoms_in_the_cell": {"Ba": 2, "Hf": 22, "La": 9, "N": 9, "O": 52, "Si": 3}, "structure": {"method": "A learned potential's quench, last relaxed in r²SCAN+rVV10 by our DFT code.", "cubic_cell_side_angstrom": 11.098, "positions_angstrom": {"Ba": [[3.37, 4.17, 1.93], [6.43, 0.09, 2.61]], "Hf": [[1.13, 6.15, 8.46], [6.77, 0.67, 7.32], [0.14, 2.83, 1.6], [11.07, 6.46, 0.55], [10.43, 10.18, 3.38], [3.14, 3.6, 8.63], [9.0, 2.87, 6.91], [0.53, 9.17, 9.67], [0.52, 1.1, 9.62], [8.41, 9.42, 5.68], [5.73, 9.39, 9.5], [8.67, 10.09, 11.01], [1.19, 8.23, 6.27], [2.94, 8.84, 3.26], [10.85, 0.35, 6.61], [8.96, 7.54, 8.97], [5.86, 6.38, 4.54], [6.31, 1.99, 10.27], [8.84, 7.55, 2.27], [9.01, 2.18, 3.97], [2.1, 0.94, 3.57], [5.19, 9.05, 5.47]], "La": [[9.17, 6.08, 5.47], [3.59, 7.03, 10.98], [1.49, 3.74, 5.61], [6.17, 5.28, 8.07], [9.28, 4.08, 9.91], [3.55, 0.33, 0.45], [5.39, 3.02, 5.06], [7.24, 4.45, 1.92], [3.29, 0.12, 7.43]], "N": [[10.79, 6.92, 2.57], [2.41, 7.12, 2.03], [7.69, 9.09, 9.52], [4.83, 9.15, 0.38], [2.45, 7.83, 7.85], [5.03, 8.42, 3.28], [4.67, 7.01, 6.14], [5.55, 0.33, 9.16], [4.83, 9.36, 7.53]], "O": [[7.38, 3.59, 10.94], [7.72, 6.31, 3.38], [8.84, 0.08, 4.17], [0.53, 6.31, 6.41], [8.99, 4.69, 7.56], [1.61, 0.9, 5.64], [5.24, 4.8, 3.47], [1.98, 1.89, 1.69], [9.44, 3.29, 2.3], [8.69, 7.87, 7.01], [2.43, 1.81, 9.26], [1.38, 5.0, 3.63], [5.02, 1.21, 6.5], [10.54, 5.95, 9.57], [10.99, 8.13, 8.09], [7.51, 2.04, 5.88], [1.69, 10.61, 10.51], [7.55, 0.58, 0.22], [3.1, 9.44, 5.29], [9.18, 3.92, 5.0], [10.23, 10.73, 9.97], [7.24, 8.73, 1.55], [7.63, 2.24, 8.47], [7.1, 2.45, 3.3], [1.63, 7.58, 4.4], [9.04, 6.04, 0.84], [0.67, 4.59, 0.78], [3.66, 10.94, 2.84], [10.03, 8.28, 10.69], [5.06, 3.47, 9.24], [2.82, 5.36, 9.5], [9.28, 8.52, 4.07], [1.21, 4.17, 7.91], [5.56, 6.61, 1.22], [6.96, 8.03, 5.2], [11.0, 1.28, 3.15], [1.34, 7.45, 10.41], [10.39, 2.02, 5.63], [9.58, 9.68, 1.72], [6.69, 5.07, 5.8], [10.68, 2.21, 10.96], [6.65, 10.48, 5.62], [10.88, 9.71, 5.56], [10.5, 1.9, 8.15], [3.63, 3.77, 6.74], [5.05, 2.03, 0.73], [3.11, 2.61, 4.08], [0.94, 10.69, 8.05], [7.75, 6.08, 9.38], [4.98, 7.27, 8.94], [1.3, 10.1, 3.04], [8.84, 10.97, 7.02]], "Si": [[4.13, 7.76, 7.58], [1.24, 6.56, 3.15], [5.66, 8.19, 1.63]]}}, "density": {"method": "The volume that VASP's r²SCAN+rVV10 gave after the learned potential's quench.", "known_error": "It was 4% from the measured density (root mean square) in 45 oxide glasses and dense films.", "g_per_cm3": 7.89}, "thermal_conductivity": {"method": "Calculated by the harmonic theory of Allen and Feldman, in r²SCAN+rVV10 without spin, by our plane-wave PAW DFT code. That relaxed the cell's atoms again at its volume, to 0.003 eV/Å, and found its force constants by perturbation theory, at 500 eV and Γ. They were interpolated to 4×4×4 wavevectors, with the long-ranged forces of the Born charges. A mode's diffusivity sums its couplings to the others by the heat flux, and we gave that sum's delta function a Gaussian's standard deviation of 1 meV, which is four spacings of the lower half of the modes. The modes have Bose–Einstein statistics, and the structure is frozen at every temperature. Anharmonicity, the long free paths of sound waves, any electrons' heat and a film's interfaces are left out.", "known_error": "It usually reads low, and it failed its check on films. For about 55 bulk oxide glasses at room temperature, it gave a median 0.8 of the measured value, and 0.65 to 1.1 for eight in ten. About a quarter of those were measured as diffusivities, which we multiplied by our own heat capacities. For 19 oxide and nitride films the median was 0.8 too, but that range was 0.5 to 1.6, and it predicted the changes between one laboratory's films no better than assuming none. In–Zn and In–Ga–Zn oxides read 0.45 to 0.75, and no oxide of Hf or Zr could be checked. Other temperatures are nearly unchecked, and the cold values can be much lower still, as Si₃N₄'s was at 100 K.", "at_300_k_w_per_m_k": 0.72, "along_x_y_and_z_at_300_k_w_per_m_k": [0.711, 0.758, 0.69], "by_temperature_w_per_m_k": {"100 K": 0.389, "150 K": 0.515, "200 K": 0.608, "250 K": 0.673, "300 K": 0.72, "400 K": 0.777, "500 K": 0.809, "600 K": 0.829}}, "dielectric_response": {"method": "Perturbation theory in r²SCAN+rVV10 by our DFT code, on a shifted 2×2×2 mesh, with the ions' part from the harmonic modes at Γ. One soft mode can dominate that part in a cell.", "known_error": "These weren't themselves checked against measurements. In 356 oxide cells both constants were a median 2% above those of a method in VASP, whose static constant erred by about 25% against measured oxides. That one was 1.6 to 1.8 times too high for five of nine films with much La or Zr, and only 0.4 to 0.6 of the four highest measured constants, those of Nb₂O₅, SrTa₂O₆, LaLuO₃ and a bismuth borate.", "electronic_dielectric_constant": 4.46, "static_dielectric_constant": 20.7, "mean_born_charges_e": {"Ba": 2.81, "Hf": 4.74, "La": 4.26, "N": -2.91, "O": -2.53, "Si": 3.22}}, "run_times": ["r²SCAN+rVV10 relaxation, perturbation theory with a field and Allen–Feldman sums in our DFT code (97 atoms): 802 s on 16 vCPUs (AMD EPYC)."]}